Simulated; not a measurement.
{"formula": "C9H12N4S", "space_group": "P-1", "property": "orbital make-up of the electronic states", "method": {"name": "r²SCAN+rVV10, with Löwdin's projections of the states", "program": "our DFT code", "known_error": "In our tests on 61 crystals, our DFT code and VASP agreed within 0.05 eV on a centre and 1 point on a share nine times in ten, but another choice of orbitals often changes a share by 10 to 60% of itself, and typically moves a centre by 0.1 eV, or by 0.3 for an early metal's d and 0.7 for a metal's p."}, "notes": ["Our DFT code projects the states on free atoms' orbitals, made orthogonal by Löwdin's method, and our own script averages over energy, so counts and shares are approximate.", "A shell's centre is the mean energy of the middle 80% of its filled states, over all its element's atoms, and its marks are the means around their 10% and 90% points. Its count includes its share of the bonds, so a formally empty shell has one too.", "What a shell has below the lowest energy that is counted, as in the 2s bands of N, O and F, is left out, so its count can be short.", "Energies are from the valence-band top, and states are counted down to −12 eV. A shell may have gaps between its marks, so its centre is a mean and needn't be a level. Weight in a distant band can pull a mark far out, and the centre too.", "The shares of the highest filled and the lowest empty state are means over any states that are degenerate with them. Those within 0.3 eV can differ, since a flatter band nearby can outweigh that state.", "The rest of the states lies in shells that aren't named, such as most elements' outer s, or in no orbital, as between the atoms.", "The remaining notes are on the crystal's structure and ground state.", "In a crystal of molecules, the gap in r²SCAN+rVV10 was typically 35 to 45% narrower than by G₀W₀ in our tests."], "structure": {"cell": {"a": 7.203, "b": 7.361, "c": 9.517, "alpha": 96.87, "beta": 108.99, "gamma": 95.27}, "sites": [["C", "2i", 0.1623, 0.3497, 0.0593], ["C", "2i", 0.1804, 0.0787, 0.8897], ["C", "2i", 0.2087, 0.1629, 0.0364], ["C", "2i", 0.2278, 0.902, 0.8667], ["C", "2i", 0.246, 0.4814, 0.4456], ["C", "2i", 0.2735, 0.1814, 0.5302], ["C", "2i", 0.2957, 0.8125, 0.9906], ["C", "2i", 0.3133, 0.9025, 0.1322], ["C", "2i", 0.3197, 0.4702, 0.7115], ["H", "2i", 0.1063, 0.4116, 0.9584], ["H", "2i", 0.1177, 0.1521, 0.7967], ["H", "2i", 0.1273, 0.1213, 0.4501], ["H", "2i", 0.1773, 0.4824, 0.7279], ["H", "2i", 0.2101, 0.8345, 0.7542], ["H", "2i", 0.2632, 0.2473, 0.2993], ["H", "2i", 0.2931, 0.1286, 0.6351], ["H", "2i", 0.3315, 0.6731, 0.9785], ["H", "2i", 0.3544, 0.8327, 0.2299], ["H", "2i", 0.3888, 0.138, 0.4873], ["H", "2i", 0.4031, 0.6076, 0.7323], ["H", "2i", 0.4034, 0.386, 0.7896], ["N", "2i", 0.1703, 0.4526, 0.1821], ["N", "2i", 0.2271, 0.38, 0.3098], ["N", "2i", 0.2742, 0.0746, 0.156], ["N", "2i", 0.2891, 0.3825, 0.5595], ["S", "2i", 0.2187, 0.7066, 0.4663]], "relaxed_in": "r²SCAN+rVV10", "starting_structure": "a measured one from the Crystallography Open Database"}, "values": {"filled_shells": {"C 2p": {"electrons_per_atom": 2.7, "centre_eV": -5.55, "lower_mark_eV": -9.3, "upper_mark_eV": -2.1}, "H 1s": {"electrons_per_atom": 0.6, "centre_eV": -6.07, "lower_mark_eV": -9.8, "upper_mark_eV": -3.4}, "N 2p": {"electrons_per_atom": 3.3, "centre_eV": -4.99, "lower_mark_eV": -10.0, "upper_mark_eV": -0.8}, "S 3p": {"electrons_per_atom": 4.4, "centre_eV": -1.07, "lower_mark_eV": -4.6, "upper_mark_eV": 0.0}}, "shares_within_0.3_eV_of_the_valence_band_top_percent": {"S 3p": 75, "N 2p": 12, "C 2p": 9, "H 1s": 1, "the rest": 3}, "shares_within_0.3_eV_of_the_conduction_band_bottom_percent": {"C 2p": 54, "N 2p": 38, "S 3p": 3, "H 1s": 1, "the rest": 4}, "shares_of_the_highest_filled_state_percent": {"S 3p": 86, "N 2p": 6, "C 2p": 4, "H 1s": 1, "the rest": 3}, "shares_of_the_lowest_empty_state_percent": {"C 2p": 50, "N 2p": 41, "S 3p": 4, "H 1s": 1, "the rest": 4}}, "ground_state": {"method": "r²SCAN+rVV10", "program": "our DFT code", "energy_above_hull_meV_per_atom": 228, "magnetic_order": "none"}, "run_times": {"this_property": ["Our DFT code, r²SCAN+rVV10 single point with density of states (52 atoms, 48 k-points, 504-point k-mesh for the density of states): 1.9 min on 16 vCPUs (AMD EPYC)."]}}